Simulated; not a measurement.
{"material": "amorphous Ta₄₄Si₃₁Hf₂₅ oxide", "family": "amorphous high-κ oxides", "design": {"base": "Ta", "second": "Si", "second_percent": 31, "third": "Hf", "third_percent": 25, "fourth": null, "fourth_percent": 0, "nitrogen": 0}, "nominal_atomic_percent": {"Hf": 7.76, "O": 68.94, "Si": 9.63, "Ta": 13.66}, "method": "One cell of this glass, which learned potentials quenched from the melt and DFT then relaxed. One cell's values scatter about the glass's. Springs kept the hot anions from pairing. So fast a quench leaves more disorder than a real glass has, and the composition may really crystallise or unmix. VASP then calculated the cells in r²SCAN+rVV10 at one k-point, without spin. A cell counts as relaxed if no force is over 0.15 eV/Å. A learned potential proposes how the ions follow a strain or a field, and directions in which it slides are pinned. That can leave one cell's modulus a fifth too high. The moduli are Voigt's averages, an upper bound. Neighbours are counted within 1.32 times the cation's usual distance to its three nearest anions, and their means are over the cations. The mean bond length averages each kind of bond's median. The formation energy is from the elements' crystals and molecules, whose runs had their own cutoff and k-meshes, with no correction. The electrons' responses are plain r²SCAN's. The spectrum is of independent electrons on a finer mesh, with the empty bands raised by HSE06's shift. Tauc's line is fitted where α is 30,000 to 200,000 per cm, and no gap is given where it ends well below the cells' lowest transitions. The index is at 633 nm, from ε∞ in a finite field, with that spectrum's dispersion.", "check_against_measurements": {"summary": "Against measurements on dense films and bulk glasses of oxides and oxynitrides, this method's mean error, and its root-mean-square error in a change, were: density 1% low and 5% (45 cases); Young's modulus 18% low and 21% (29 cases); index 1% high and 3% (34 cases); dielectric constant κ 3% low and 37% (76 cases); Tauc gap 13% low and 23% (31 cases, and 1 with no value). Over amorphous materials of all sorts, they were 1% high and 2% for 50 bond lengths, and 1% high and 13% for 53 coordination numbers. No formation energy or thermal conductivity was compared.", "properties": {"density": {"bar": "met", "least_change_taken_as_resolved": "12%"}, "Young's modulus": {"bar": "missed, with an error in a change of 21% (23% among films), against a bar of 11% and 64% for predicting no change", "least_change_taken_as_resolved": "26%"}, "refractive index": {"bar": "missed, with an error in a change of 4.1% among films, against a bar of 3.5% and 19% for predicting no change", "least_change_taken_as_resolved": "7%"}, "dielectric constant κ": {"bar": "missed, with an error in a change of 37% (45% among films), against a bar of 15% and 90% for predicting no change", "least_change_taken_as_resolved": "57%"}, "Tauc gap": {"bar": "missed, with an error in a change of 23%, against a bar of 9% and 39% for predicting no change", "least_change_taken_as_resolved": "26%"}, "mean bond length": {"bar": "missed, with an error in a change of 2.7% among films, against a bar of 2% and 22% for predicting no change", "least_change_taken_as_resolved": "4%"}, "mean coordination number": {"bar": "missed, with an error in a change of 13% (15% among films), against a bar of 10% and 69% for predicting no change", "least_change_taken_as_resolved": "17%"}}}, "atoms_in_the_cell": {"Hf": 8, "O": 69, "Si": 9, "Ta": 14}, "density_g_per_cm3": 6.461, "youngs_modulus_gpa": 74.877, "mean_coordination": 5.194, "mean_bond_length_angstrom": 1.915, "formation_energy_ev_per_atom": -3.158, "static_dielectric_constant": 14.084, "refractive_index": 1.916, "tauc_gap_ev": 5.143, "bulk_modulus_gpa": 59.337, "shear_modulus_gpa": 29.029, "electronic_dielectric_constant": 3.557, "hse06_gap_between_levels_at_gamma_ev": 4.95, "failures": [], "structure_from_the_learned_potential": {"cubic_cell_side_angstrom": 11.134, "positions_angstrom": {"Hf": [[5.984, 5.782, 1.756], [3.761, 9.361, 4.761], [9.735, 2.814, 5.939], [4.647, 1.113, 9.838], [7.357, 10.948, 3.847], [1.644, 3.954, 5.937], [3.951, 4.228, 8.578], [9.27, 7.769, 8.606]], "O": [[10.429, 5.353, 1.971], [5.099, 1.089, 6.052], [9.48, 5.592, 8.932], [7.741, 6.513, 7.379], [9.621, 1.146, 6.991], [3.814, 4.897, 6.565], [8.113, 3.623, 6.98], [8.953, 3.573, 4.206], [2.475, 10.972, 5.29], [5.01, 7.163, 7.769], [5.298, 4.044, 4.242], [6.652, 8.785, 6.778], [10.145, 7.367, 3.521], [9.304, 0.703, 3.548], [8.796, 9.717, 8.11], [7.973, 3.703, 9.953], [2.501, 8.167, 7.594], [3.538, 3.131, 10.39], [2.459, 4.551, 1.415], [2.981, 0.13, 8.846], [5.94, 4.445, 0.38], [7.417, 9.623, 11.013], [6.091, 6.42, 5.473], [1.497, 6.522, 2.873], [8.79, 9.442, 4.829], [5.87, 0.034, 8.591], [10.391, 2.559, 1.94], [1.5, 8.823, 4.965], [0.204, 7.908, 1.198], [7.607, 0.128, 5.994], [6.169, 1.954, 10.708], [1.096, 5.975, 5.852], [4.146, 2.229, 8.135], [0.531, 10.521, 9.433], [0.342, 2.902, 4.997], [0.569, 4.459, 10.508], [7.708, 5.406, 2.522], [10.789, 4.02, 7.174], [4.142, 10.08, 6.77], [7.031, 0.031, 1.911], [3.916, 1.479, 3.035], [10.286, 8.428, 10.102], [7.551, 7.467, 9.67], [7.908, 3.023, 1.342], [3.794, 0.302, 0.376], [3.236, 9.876, 2.896], [1.153, 0.539, 3.424], [5.671, 9.998, 4.568], [5.105, 8.637, 9.977], [1.072, 10.64, 1.057], [9.563, 10.991, 0.893], [11.118, 10.68, 5.788], [10.938, 9.816, 3.344], [10.396, 8.285, 6.796], [1.762, 1.961, 1.469], [8.483, 9.173, 2.384], [2.686, 4.653, 4.193], [6.545, 1.632, 4.01], [6.216, 7.449, 0.843], [3.691, 7.398, 4.997], [3.118, 2.442, 5.685], [1.387, 1.261, 7.457], [1.165, 1.879, 10.01], [0.558, 6.756, 8.386], [2.269, 8.47, 10.323], [4.205, 5.994, 2.794], [3.479, 5.992, 9.611], [5.893, 4.666, 8.47], [1.928, 4.21, 8.074]], "Si": [[6.995, 3.237, 0.03], [0.965, 10.41, 4.55], [6.355, 7.208, 6.881], [8.12, 10.268, 1.157], [2.634, 5.406, 2.741], [11.127, 6.781, 2.331], [9.623, 8.886, 3.535], [6.574, 8.288, 10.632], [1.397, 0.657, 9.0]], "Ta": [[3.664, 7.731, 9.079], [6.02, 10.57, 6.853], [4.416, 5.659, 5.0], [9.094, 4.034, 2.453], [1.03, 7.674, 6.5], [3.189, 0.837, 6.861], [10.644, 0.752, 2.275], [4.866, 2.223, 4.444], [2.778, 0.3, 1.92], [0.662, 9.193, 10.918], [7.748, 4.721, 8.355], [0.221, 4.994, 8.729], [9.385, 10.478, 6.537], [1.87, 3.219, 0.115]]}}, "structure_relaxed_by_dft": {"cubic_cell_side_angstrom": 11.097, "positions_angstrom": {"Hf": [[5.962, 5.775, 1.828], [3.768, 9.341, 4.779], [9.7, 2.754, 5.962], [4.646, 1.111, 9.815], [7.355, 10.915, 3.792], [1.62, 3.903, 5.922], [3.937, 4.217, 8.559], [9.167, 7.751, 8.574]], "O": [[10.398, 5.322, 1.972], [5.118, 1.089, 6.013], [9.476, 5.607, 8.858], [7.709, 6.506, 7.326], [9.611, 1.11, 7.091], [3.8, 4.834, 6.551], [8.095, 3.573, 7.016], [8.924, 3.543, 4.24], [2.477, 10.925, 5.285], [4.981, 7.115, 7.729], [5.27, 4.052, 4.154], [6.572, 8.746, 6.661], [10.104, 7.342, 3.522], [9.302, 0.706, 3.5], [8.588, 9.654, 8.061], [7.961, 3.774, 9.994], [2.516, 8.202, 7.545], [3.52, 3.088, 10.354], [2.456, 4.504, 1.427], [2.962, 0.15, 8.823], [5.893, 4.444, 0.45], [7.425, 9.548, 10.949], [6.074, 6.363, 5.411], [1.488, 6.529, 2.844], [8.771, 9.413, 4.823], [5.875, 0.052, 8.574], [10.371, 2.574, 1.898], [1.482, 8.789, 4.956], [0.147, 7.879, 1.167], [7.633, 0.168, 5.932], [6.154, 1.983, 10.663], [1.078, 5.944, 5.85], [4.164, 2.222, 8.096], [0.509, 10.475, 9.345], [0.331, 2.825, 4.986], [0.567, 4.464, 10.486], [7.704, 5.399, 2.547], [10.766, 3.986, 7.14], [4.168, 10.085, 6.77], [7.028, 0.059, 1.85], [3.914, 1.467, 2.994], [10.189, 8.428, 10.045], [7.475, 7.34, 9.661], [7.864, 2.993, 1.393], [3.816, 0.262, 0.372], [3.225, 9.815, 2.903], [1.184, 0.53, 3.401], [5.663, 9.992, 4.517], [5.083, 8.602, 9.953], [1.085, 10.58, 1.03], [9.575, 10.936, 0.853], [11.062, 10.693, 5.728], [10.921, 9.779, 3.309], [10.38, 8.341, 6.844], [1.722, 1.907, 1.446], [8.456, 9.174, 2.379], [2.633, 4.633, 4.187], [6.548, 1.641, 3.96], [6.18, 7.443, 0.903], [3.661, 7.377, 5.04], [3.125, 2.424, 5.636], [1.39, 1.288, 7.4], [1.112, 1.881, 9.959], [0.635, 6.741, 8.369], [2.239, 8.437, 10.283], [4.155, 6.008, 2.817], [3.447, 5.966, 9.591], [5.871, 4.659, 8.462], [1.929, 4.167, 8.046]], "Si": [[6.968, 3.256, 0.077], [0.972, 10.374, 4.526], [6.312, 7.171, 6.815], [8.117, 10.242, 1.112], [2.605, 5.393, 2.737], [11.071, 6.761, 2.315], [9.597, 8.867, 3.524], [6.539, 8.223, 10.623], [1.367, 0.67, 8.939]], "Ta": [[3.646, 7.705, 9.046], [6.065, 10.563, 6.831], [4.372, 5.634, 4.986], [9.064, 4.012, 2.485], [1.036, 7.651, 6.499], [3.216, 0.849, 6.844], [10.655, 0.764, 2.231], [4.868, 2.225, 4.398], [2.79, 0.269, 1.913], [0.626, 9.163, 10.857], [7.727, 4.726, 8.355], [0.243, 4.983, 8.698], [9.366, 10.428, 6.548], [1.849, 3.197, 0.115]]}}, "run_times": ["melt and quench on the learned potential PET-MAD-S 1.6 (with VASP's single points, to correct its pressure), 6 runs (100 to 103 atoms): 5,819 to 7,727 s each on 4 vCPUs (AMD EPYC).", "r²SCAN+rVV10 relaxation in VASP, 6 runs (100 to 103 atoms): 383 to 1,268 s each on 16 vCPUs (AMD EPYC, Intel Xeon).", "r²SCAN response to a field in VASP, 4 runs (100 to 103 atoms): 1,193 to 2,614 s each on 16 vCPUs (AMD EPYC, Intel Xeon).", "r²SCAN+rVV10 force constants in VASP, 4 runs (100 to 103 atoms): 547 to 657 s each on 16 vCPUs (AMD EPYC, Intel Xeon).", "r²SCAN+rVV10 elastic constants in VASP, 6 runs (100 to 103 atoms): 867 to 1,667 s each on 16 vCPUs (AMD EPYC).", "HSE06 levels in VASP, 4 runs (100 to 103 atoms): 187 to 745 s each on 16 vCPUs (AMD EPYC).", "r²SCAN optical spectrum in VASP, 4 runs (100 to 103 atoms): 476 to 848 s each on 16 vCPUs (AMD EPYC, Intel Xeon).", "r²SCAN response to a field in VASP (again, by damped steps, as the Born charges had missed their sum rule) (103 atoms): 3,366 s on 16 vCPUs (AMD EPYC)."]}